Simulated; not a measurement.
{"formula": "Hf4GeSiC2", "space_group": "P-6m2", "property": "band gap", "method": {"name": "HSE06, without phonons or spin–orbit coupling", "program": "dft", "known_error": "In our tests HSE06 closed several narrow gaps, of up to 0.3 eV, and an optical one of 0.75 eV. A zero can also be false where the real crystal has a lower symmetry."}, "values": {"band_gap_eV": 0.0}, "structure": {"cell": {"a": 3.282, "c": 13.407}, "sites": [["Hf", "2g", 0, 0, 0.3465], ["Hf", "2h", "1/3", "2/3", 0.1582], ["Ge", "1a", 0, 0, 0], ["Si", "1d", "1/3", "2/3", 0.5], ["C", "2i", "2/3", "1/3", 0.2511]], "relaxed_in": "r²SCAN", "starting_structure": "a calculated one from the Open Quantum Materials Database"}, "ground_state": {"method": "r²SCAN", "program": "dft", "energy_above_hull_meV_per_atom": 86, "band_gap_eV": 0.0, "band_gap_with_spin_orbit_eV": 0.0, "magnetic_order": "none"}, "run_times": {"this_property": ["HSE06 single point with band energies (8 atoms, 128 k-points, bands at 4 k-points): 34 s on 16 vCPUs (AMD EPYC)."]}}